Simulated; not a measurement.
{"formula": "Li2O2", "space_group": "P-6m2", "property": "spin–orbit splittings at the band edges", "method": {"name": "r²SCAN with spin–orbit coupling", "program": "dft", "known_error": "In our tests on 11 semiconductors with no atom heavier than tellurium, r²SCAN's split-off energies were typically 5% under the measured ones (in Carrier and Wei, arXiv:cond-mat/0403409), while its gaps are usually too narrow, and its spin splittings have had only one test against measurement (Sakano et al., arXiv:1205.3005)."}, "notes": ["The bands, and so the gap, were made self-consistent with spin–orbit coupling, with no atom moved.", "The remaining notes are on the crystal's structure and ground state.", "The gap in r²SCAN is typically 20 to 30% too narrow, by our tests."], "caution": "The crystal's structure or ground state is in some doubt; see the notes after the results.", "structure": {"cell": {"a": 3.096, "c": 3.94}, "sites": [["Li", "1a", 0, 0, 0], ["Li", "1d", "1/3", "2/3", 0.5], ["O", "2i", "2/3", "1/3", 0.1934]], "relaxed_in": "r²SCAN", "starting_structure": "a calculated one from the Alexandria database"}, "values": {"r²SCAN_gap_without_the_coupling_eV": 2.35, "r²SCAN_gap_with_the_coupling_eV": 2.34, "valence_top_at": "Γ", "conduction_bottom_at": "A", "valence_spin_splitting_meV": 0, "valence_spin_splitting_coefficient_α_eV_Å": "under 0.05", "conduction_spin_splitting_meV": 0, "conduction_spin_splitting_coefficient_α_eV_Å": "under 0.05"}, "measured": ["Measured on Li2O2 (P63/mmc): optical gap 3.0 eV (powder, 295 K, UV/Vis diffuse reflectance)."], "ground_state": {"method": "r²SCAN", "program": "dft", "energy_above_hull_meV_per_atom": 31, "magnetic_order": "none"}, "notes_on_the_results": {"notes": ["Without the coupling, neither edge is a threefold level that lies clear of the other bands, so no split-off energy is given.", "Spins at the valence edge: the band's two branches lie within 1 meV of each other. Near Γ they have no splitting that is linear in k, or one with a coefficient under 0.05 eV Å.", "Spins at the conduction edge: the band's two branches lie within 1 meV of each other. Near A they have no splitting that is linear in k, or one with a coefficient under 0.05 eV Å.", "The remaining notes are on the crystal's structure and ground state.", "The crystal lies 31 meV per atom above another structure of this formula, one from the Materials Project in space group P6_3/mmc."]}, "run_times": {"this_property": ["r²SCAN+SOC single point with band energies (4 atoms, 384 k-points, with a search for the band edges): 8 s on 4 vCPUs (AMD EPYC)."]}}